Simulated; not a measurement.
{"formula": "CdV2O6", "space_group": "C2/m", "property": "Seebeck coefficient against doping and temperature", "of": {"carriers": "electrons"}, "method": {"name": "Boltzmann equation at a constant relaxation time, on r²SCAN's bands with spin–orbit coupling", "program": "The DFT code and BoltzTraP2 26.3.1", "known_error": "In our only tests with gaps over 1 eV in r²SCAN, on three oxides and TiCoSb, whose gaps reach 2.2 eV, it fell short of all 14 measured coefficients, typically by a third."}, "notes": ["BoltzTraP2 interpolated the bands from 378 k-points that symmetry leaves distinct, and misses further points near the edges by about 1 meV.", "Each mass is that of one parabolic band with as many electrons and the same conductivity or Seebeck coefficient.", "The values without an axis are for grains of all orientations side by side. In so low a symmetry the axes are the conductivity's principal ones, which are found anew at each doping and temperature.", "While one sign of carrier conducts, the coefficient depends on how the relaxation time changes with energy, and not on its length. The second set of values has scattering in proportion to the density of states, which in doped crystals missed measurements by more, nearly always falling short, and sometimes had the wrong sign.", "Doping only moves the Fermi level in the static crystal's bands, which is crude at 10²¹ per cm³. Phonon drag and polarons are left out, and whether the crystal can be so doped or so heated isn't calculated.", "The remaining notes are on the crystal's structure and ground state.", "In our tests on thirteen oxides of pentavalent V, the gap in r²SCAN was from 13% narrower than the measured one to 30% wider, and more often wider."], "caution": "Some of these results are doubtful; see the notes after them.", "structure": {"cell": {"a": 9.403, "b": 3.538, "c": 6.979, "beta": 112.48}, "sites": [["Cd", "2a", 0, 0, 0], ["V", "4i", 0.1863, 0, 0.6398], ["O", "4i", 0.0298, 0, 0.6976], ["O", "4i", 0.3051, 0, 0.4361], ["O", "4i", 0.3338, 0, 0.8706]], "relaxed_in": "r²SCAN", "starting_structure": "a measured one from the Crystallography Open Database"}, "values": {"net_doping_per_cm3": [1e+18, 1e+19, 1e+20, 1e+21], "seebeck_coefficient_microvolt_per_K": {"300 K": [-733, -534, -338, -158], "600 K": [-823, -624, -427, -233], "900 K": [-863, -665, -467, -270]}, "seebeck_coefficient_with_scattering_by_density_of_states_microvolt_per_K": {"300 K": [-659, -461, -266, -93], "600 K": [-765, -566, -369, -181], "900 K": [-825, -627, -429, -237]}, "seebeck_coefficient_by_axis_microvolt_per_K": {"best conducting": {"300 K": [-734, -536, -340, -159], "600 K": [-825, -627, -429, -236], "900 K": [-865, -667, -468, -272]}, "second": {"300 K": [-738, -540, -344, -163], "600 K": [-826, -628, -430, -236], "900 K": [-865, -667, -469, -272]}, "third": {"300 K": [-710, -512, -316, -133], "600 K": [-796, -598, -400, -207], "900 K": [-843, -645, -446, -251]}}, "conductivity_over_relaxation_time_1e18_per_ohm_m_s": {"300 K": [0.011, 0.11, 1.1, 9.5], "600 K": [0.0075, 0.075, 0.74, 6.9], "900 K": [0.0058, 0.058, 0.58, 5.5]}, "conductivity_over_relaxation_time_by_axis_1e18_per_ohm_m_s": {"best conducting": {"300 K": [0.019, 0.19, 1.9, 17], "600 K": [0.013, 0.13, 1.3, 12], "900 K": [0.01, 0.1, 1.0, 9.9]}, "second": {"300 K": [0.01, 0.1, 0.99, 8.9], "600 K": [0.0071, 0.071, 0.71, 6.6], "900 K": [0.0056, 0.056, 0.56, 5.3]}, "third": {"300 K": [0.0037, 0.037, 0.36, 2.9], "600 K": [0.0021, 0.021, 0.2, 1.8], "900 K": [0.0014, 0.014, 0.14, 1.3]}}, "fermi_level_above_the_conduction_band_bottom_eV": {"300 K": [-0.16, -0.1, -0.04, 0.04], "600 K": [-0.38, -0.26, -0.14, -0.02], "900 K": [-0.63, -0.45, -0.27, -0.08]}, "conductivity_mass_in_electron_masses": {"300 K": [2.6, 2.6, 2.6, 3.0], "600 K": [3.8, 3.8, 3.8, 4.1], "900 K": [4.9, 4.9, 4.9, 5.1]}, "seebeck_mass_in_electron_masses": {"300 K": [6.4, 6.4, 6.4, 6.6], "600 K": [6.4, 6.4, 6.4, 6.4], "900 K": [5.8, 5.8, 5.8, 5.7]}, "highest_power_factor_over_relaxation_time_1e10_W_per_m_K2_s": {"300 K": 24, "600 K": 38, "900 K": 40}, "doping_at_that_power_factor_per_cm3": {"300 K": 1e+21, "600 K": 1e+21, "900 K": 1e+21}, "seebeck_coefficient_at_that_power_factor_microvolt_per_K": {"300 K": -160, "600 K": -233, "900 K": -270}, "gap_of_these_bands_eV": 2.56}, "ground_state": {"method": "r²SCAN", "program": "dft", "energy_above_hull_meV_per_atom": 0, "magnetic_order": "none"}, "notes_on_the_results": {"notes": ["The bands have a gap of 2.56 eV, against a gap of 2.57 eV without spin–orbit coupling.", "Within 0.3 eV of their bottom, the conduction bands have minima at a point near k = (0.5, 0.35, −0.53) (4 valleys) and at the zone-boundary point k = (0, 0, 0.5) (one valley, 0.10 eV higher). Here k is in the reciprocal axes of the conventional cell. Valleys with a barrier of under 15 meV between them count as one.", "The highest power factor is sought among the dopings of 10¹⁷ to 10²¹ per cm³ that give the coefficient the carriers' own sign, and leave the Fermi level within 0.5 eV of the gap. At 600 and 900 K it is still rising at one of those limits."]}, "run_times": {"this_property": ["r²SCAN+SOC single point with band energies, 2 runs (9 atoms, 100 k-points): 14 s (bands at 128 k-points) and 21 s (bands at 282 k-points) on 16 vCPUs (AMD EPYC).", "BoltzTraP2, band interpolation and Boltzmann transport (9 atoms, 11 bands, 378 irreducible k-points): 6 s on 4 vCPUs (AMD EPYC).", "BoltzTraP2, band interpolation and search for valleys (9 atoms, 11 bands, 378 irreducible k-points): 2 s on 4 vCPUs (AMD EPYC).", "Together these used 9.9 vCPU-minutes."]}}